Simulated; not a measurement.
{"formula": "CaPd2Sn", "space_group": "Pmmn", "property": "Mössbauer parameters", "of": {"nucleus": "119Sn"}, "method": {"name": "r²SCAN", "program": "dft", "known_error": "In our tests its isomer shifts missed 27 measured ones by 0.12 mm/s on average, and its splittings were typically a quarter off, and too large for tin(II)."}, "notes": ["The parameters are for atoms at rest. Velocities are for the γ ray of 23.87 keV. The splitting has the sign of eQVzz, for the excited level's tabulated quadrupole moment Q of −132 mb (Stone, IAEA, INDC(NDS)-0833, 2021).", "The isomer shift is against CaSnO₃ or SnO₂, from the density at the nucleus by a straight line that is fitted to the measured shifts of 27 sites. How well it ranks similar crystals hasn't been tested.", "Spin–orbit coupling is left out, which can move the gradients at and beside Sn. In our tests it moved some heavy elements' by next to nothing, and Bi's in Bi₂Se₃ by over half."], "caution": "The crystal's structure or ground state is in some doubt; see the notes after the results.", "values": {"sites": {"Sn": {"isomer_shift_mm_per_s": 1.64, "quadrupole_splitting_mm_per_s": -1.03, "Vzz_1e21_V_per_m2": 11.8, "asymmetry": 0.53, "Vzz_axis": "along c"}}}, "structure": {"origin_choice": 2, "cell": {"a": 4.609, "b": 6.882, "c": 5.361}, "sites": [["Ca", "2a", 0.25, 0.25, 0.1689], ["Pd", "4e", 0.25, 0.044, 0.6506], ["Sn", "2b", 0.25, 0.75, 0.3115]], "relaxed_in": "r²SCAN", "starting_structure": "a calculated one from the Alexandria database"}, "ground_state": {"method": "r²SCAN", "program": "dft", "energy_above_hull_meV_per_atom": 21, "magnetic_order": "none"}, "notes_on_the_results": {"notes": ["By Löwdin's projections, Sn's valence shell holds 1.38 s and 3.04 p electrons, of which the p orbital along the axis of Vzz holds 0.98 electrons, and the two across it 1.03 each on average. These counts move charge from anions to cations, so they compare only between sites with like neighbours, and to about 0.03 electron. In our tests an imbalance of under 0.2 electron followed the gradient poorly. In a few test crystals an s electron was worth about +3.6 mm/s of shift, and a p electron −0.4.", "The remaining notes are on the crystal's structure and ground state.", "The crystal lies 21 meV per atom above another structure of this formula, one built by analogy with a form of EuPd₂Ge, in space group Pna2_1."]}, "run_times": {"this_property": ["r²SCAN single point with electric field gradients, 2 runs (8 atoms): 9 s (1,120 k-points) and 31 s (2,288 k-points) on 16 vCPUs.", "r²SCAN single point (8 atoms, 540 k-points): 48 s on 4 vCPUs (Intel Xeon).", "Together these used 14 vCPU-minutes."]}}